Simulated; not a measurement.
{"formula": "In3AlSb4", "space_group": "I-42m", "property": "vacancy", "of": {"defect": "In vacancy", "site": ["In", "4d", 0, 0.5, 0.25], "charge": 0}, "method": {"name": "r²SCAN+rVV10 supercell, relaxed in a fixed cell", "program": "dft", "known_error": "In 25 pure metals the vacancy's energy was 0.3 eV from the measured one on average and up to 1.1 eV off, and five vacancies other than O's in compounds with a gap were 0.2 to 1.1 eV too low; no alloy or metallic compound was checked, and of magnetic compounds only two oxides, whose O vacancies were 0.3 and 0.9 eV too high."}, "notes": ["It is in a supercell of 64 atoms that repeats every 12.8 Å.", "In the compound the chemical potential of In is at most its element's, and wherever it is lower, the vacancy costs less by as much.", "The search can miss a lower form, in which a neighbouring anion moves into the empty site. Our studies of charges, which also began from that form, put 8 of 47 such vacancies 0.3 to 1.2 eV lower when neutral.", "This functional tends to spread holes that may really be localised, with a distortion and a deep level, and no starting structure was made to localise a single one.", "Only the neutral defect was calculated, though in a crystal with a gap a charged one may cost less.", "An element's sites are numbered in the order in which the structure lists them.", "The values leave out spin–orbit coupling.", "The remaining notes are on the crystal's structure and ground state.", "Without spin–orbit coupling, a narrow gap in r²SCAN+rVV10 of a compound of Sb, Te, Hg or Tl can be too wide as well as too narrow.", "With spin–orbit coupling a gap in r²SCAN+rVV10 is usually too narrow, so it needn't be nearer the real one than the gap without."], "values": {"formation_energy_with_its_atom_put_in_its_element_eV": 2.71, "the_same_with_no_atom_moved_eV": 3.46, "element_as": "fcc In (space group Fm-3m)", "change_of_net_moment_muB": null}, "structure": {"cell": {"a": 6.425, "c": 12.845}, "sites": [["In", "2a", 0, 0, 0], ["In", "4d", 0, 0.5, 0.25], ["Al", "2b", 0, 0, 0.5], ["Sb", "8i", 0.2395, 0.2395, 0.3792]], "relaxed_in": "r²SCAN+rVV10", "starting_structure": "a guess, made by putting other elements into another crystal's structure, and relaxing or resizing it with learned potentials"}, "ground_state": {"method": "r²SCAN+rVV10", "program": "dft", "energy_above_hull_meV_per_atom": 1, "magnetic_order": "none"}, "notes_on_the_results": {"notes": ["Of the sites that DFT relaxed, the cheapest is In2. The energy with no atom moved is rough, since it adds the gain by relaxing as found on the relaxation's coarser k-points.", "Relaxing moves the nearest atoms: 4 Sb by 0.42 Å inwards.", "It has no moment in this cell, where both spins share an odd number of electrons equally, though a lone vacancy would have at least one unpaired. The crystal's gap in r²SCAN+rVV10 is 0.59 eV, and the vacancy leaves 3.0 holes in the valence band or near it. Electrons or holes crowd the band of so small a cell, and an estimate of that, 0.06 eV, has been taken off the energy.", "The final run's finer k-points raised the vacancy's energy by 0.10 eV, which is included. A learned potential (PET-OMat) gave DFT its first guesses, and found no other low minimum by pushing the atoms around this vacancy. From the undistorted crystal, DFT reached the same energy. Four further starting structures for DFT had a new bond between two of the vacancy's anions. Those gave no clearly lower form. Also relaxed: In1, 0.05 eV higher (its largest move is Sb's 0.42 Å)."]}, "run_times": {"this_property": ["The learned potential PET-OMat, relaxations of a supercell with a vacancy (63 atoms, 2 defect positions): 25 s on 16 vCPUs (Intel Xeon).", "r²SCAN+rVV10 relaxation in a fixed cell, 13 runs (9 k-points): from 51 s (63 atoms, 4 steps) to 2.4 min (63 atoms, spin-polarised, 5 steps) on 16 vCPUs (AMD EPYC), summing to 21 min.", "r²SCAN+rVV10 single point, 21 runs (63 atoms): from 40 s (9 k-points) to 2.2 min (9 k-points, spin-polarised) on 16 vCPUs (AMD EPYC), summing to 29 min.", "r²SCAN+rVV10 single point, 2 runs (8 atoms): 12 s (72 k-points) and 16 s (128 k-points) on 4 vCPUs (AMD EPYC).", "Together these used 13 vCPU-hours.", "Its runs, timed or not, include those on the perfect crystal, but not any shared ones behind its element's energy."]}}